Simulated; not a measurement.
{"formula": "MnRu5Si4", "space_group": "P4/mmm", "property": "magnetic moments under pressure", "method": {"name": "r²SCAN, from cells of slightly less and more volume with the shape and atoms relaxed, at 0 K", "program": "dft", "known_error": "In our tests of r²SCAN on three strongly magnetic metals, the net moment's fall with pressure was within 12% of the measured one in two of them, but three times too small in YFe₂, and in 29 crystals whose d ln m/d ln V was 1 or more, another meta-GGA found no magnetic order in half, and typically differed by a factor of two in the rest."}, "notes": ["The remaining notes are on the crystal's structure and ground state.", "r²SCAN can give a metal moments that are too large, or that the real one lacks, and can choose the wrong order."], "caution": "The crystal's structure or ground state is in some doubt; see the notes after the results.", "values": {"log_moment_slope_with_log_volume": 0.89, "hydrostatic_bulk_modulus_GPa": 251}, "structure": {"cell": {"a": 2.916, "c": 14.809}, "sites": [["Mn", "1a", 0, 0, 0], ["Ru", "1d", 0.5, 0.5, 0.5], ["Ru", "2h", 0.5, 0.5, 0.112], ["Ru", "2h", 0.5, 0.5, 0.3051], ["Si", "2g", 0, 0, 0.201], ["Si", "2g", 0, 0, 0.4007]], "relaxed_in": "r²SCAN", "starting_structure": "a calculated one from the Alexandria database"}, "ground_state": {"method": "r²SCAN", "program": "dft", "energy_above_hull_meV_per_atom": 36, "magnetic_order": "antiferromagnetic"}, "notes_on_the_results": {"notes": ["With 2% less and more volume (steps of 0.02 in ln V), and the shape and atoms relaxed, in the same magnetic order, the pressure changes by +5.27 and −4.75 GPa, which is a bulk modulus of 251 GPa. Each 1% of volume changes a by 0.31% and c by 0.39%.", "The integral of the spin density's size, which is 0.44 μB per atom, changes by −1.79% when squeezed and by +1.76% when stretched, so d ln m/d ln V is 0.89.", "The remaining notes are on the crystal's structure and ground state.", "In its magnetic order, a distortion shifts atoms by up to 0.02 Å, which is averaged out in the structure that is given."]}, "run_times": {"this_property": ["r²SCAN relaxation in a fixed cell, 7 runs (40 atoms, 192 k-points, spin-polarised): from 1.8 min (1 step) to 5.0 min (3 steps) on 16 vCPUs, summing to 24 min."]}}